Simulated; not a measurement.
{"material": "amorphous Nb₀.₈Ta₀.₂O₂.₁₄N₀.₂₄ on Si", "family": "amorphous insulators on silicon, germanium and other cubic channels", "design": {"channel": "Si", "host": "Nb", "guest": "Ta", "share": 0.2, "nitrogen": 0.1}, "what": "one periodic stack of amorphous Nb₀.₈Ta₀.₂O₂.₁₄N₀.₂₄ and Si(001), with two interfaces", "formula": "Nb27Ta7N10O86Si88", "method": "A stack is periodic, with two abrupt interfaces on Si(001), and has no native oxide, interlayer, hydrogen or fixed charge. The insulator has just enough extra anions to take the electrons of the faces' cut bonds. The insulator was melted and quenched between the faces by the learned potential PET-MAD, with every mass set to 25 u, under restraints that keep the channel whole, its back bonds free of anions, the anions apart and the film unpolarised. Then r²SCAN relaxed it for up to about eight steps at one k-point, with the channel's inner planes held, and lined up the two sides by the potentials at their atoms. The insulator's edges are medians over 6 cells of the glass alone, which PET-MAD quenched and r²SCAN relaxed. They are from PBE0 with 1/ε∞ of exact exchange, in one snapshot of PET-MAD's zero-point and 300 K vibrations. The channel's edges are HSE06's at r²SCAN's lattice, with the valence edge raised as spin–orbit coupling raises r²SCAN's. The code is our DFT code, but for the channel's lattice and spin–orbit shift and the glass's ε∞, which are VASP's.", "check_against_measurements": {"summary": "This method failed its check, against internal photoemission from one group on 12 channels and photoemission from seven groups on silicon. Between channels, a change in the insulator's conduction edge over the channel's valence edge was 0.68 eV off (root mean square), where 0.5 was allowed and predicting no change gives 0.70. A change of insulator was 0.69 eV off for electrons, against 0.64, and 0.87 for holes, against 0.92. Without silica, both were about twice as far off as predicting no change. Against internal photoemission, the conduction edges of insulators other than silica lay 0.5 eV too low on silicon, on average, and 0.5 eV too high on germanium. Barriers for holes were 0.7 eV too high on average, and Al₂O₃'s and HfO₂'s on silicon 0.9 to 2.3 eV too high. Nine of the alloy channels weren't compared, SiGe among them. The channel's gap, which the barrier for electrons subtracts, is unchecked, as are the density, the permittivity and the bonds.", "properties": {}}, "caveats": ["The potential feels no long-range field, and it sets where the ions near the interface end up, and so the interface's dipole. Melting eight pairs again in r²SCAN moved their mean barriers by up to 0.7 eV, and the standard errors leave that out.", "A stack has a gap if r²SCAN gives it over 0.3 eV at its one k-point. The others are averaged in, and the mean is unsound if they are the majority.", "By our own rule, a cell is partly crystallised if its cations' strongest Bragg peak is over half a perfect crystal's. Glassy ones have 0.15 to 0.4 of it, and some lie between.", "The hybrid's gaps of these glasses can miss those of real films by about 2 eV either way. Silica's is 9.9 eV against a measured 8.9 (Afanas'ev and Stesmans, 2000)."], "this_stack": {"electron_barrier_ev": null, "hole_barrier_ev": null, "r2scan_gap_at_one_k_point_ev": 0.174}, "mean_of_all_stacks": {"electron_barrier_ev": null, "hole_barrier_ev": null, "percent_with_a_gap": 20.0}, "partly_crystallised": false, "strongest_bragg_peak_of_the_cations": 0.225, "mean_atom_of_the_channel_faces": {"bonds_to_insulator_anions": 2.062, "bonds_to_insulator_cations": 0.0, "bonds_along_the_face": 0.0, "share_with_under_four_bonds": 0.0}, "largest_force_left_ev_angstrom": 0.058, "quench_ps": 14.1, "structure_from_learned_potential": {"lattice_angstrom": [[10.88, 0.0, 0.0], [0.0, 10.88, 0.0], [0.0, 0.0, 32.178]], "sites_fractional": [["Si", 0.0192, 0.0246, 0.4181], ["Si", 0.232, 0.2308, 0.4257], ["Si", 0.0236, 0.5125, 0.4221], ["Si", 0.2092, 0.7347, 0.4253], ["Si", 0.5347, 0.0279, 0.4256], ["Si", 0.7332, 0.2283, 0.4228], ["Si", 0.5163, 0.5329, 0.424], ["Si", 0.7418, 0.7189, 0.4221], ["Si", 0.1333, 0.373, 0.3813], ["Si", 0.3816, 0.1274, 0.3831], ["Si", 0.1195, 0.8732, 0.3786], ["Si", 0.3664, 0.6337, 0.3833], ["Si", 0.6183, 0.3749, 0.3833], ["Si", 0.8758, 0.1326, 0.3785], ["Si", 0.6286, 0.872, 0.3844], ["Si", 0.8763, 0.6114, 0.3779], ["Si", 0.0027, 0.2556, 0.3378], ["Si", 0.2539, 0.0003, 0.3396], ["Si", 0.9955, 0.7474, 0.3374], ["Si", 0.2539, 0.5019, 0.339], ["Si", 0.4984, 0.252, 0.3388], ["Si", 0.7501, 0.9986, 0.3394], ["Si", 0.4979, 0.7533, 0.3401], ["Si", 0.7448, 0.4921, 0.3379], ["Si", 0.125, 0.125, 0.2958], ["Si", 0.375, 0.375, 0.2958], ["Si", 0.125, 0.625, 0.2958], ["Si", 0.375, 0.875, 0.2958], ["Si", 0.625, 0.125, 0.2958], ["Si", 0.875, 0.375, 0.2958], ["Si", 0.625, 0.625, 0.2958], ["Si", 0.875, 0.875, 0.2958], ["Si", 0.0, 0.0, 0.2536], ["Si", 0.25, 0.25, 0.2536], ["Si", 0.0, 0.5, 0.2536], ["Si", 0.25, 0.75, 0.2536], ["Si", 0.5, 0.0, 0.2536], ["Si", 0.75, 0.25, 0.2536], ["Si", 0.5, 0.5, 0.2536], ["Si", 0.75, 0.75, 0.2536], ["Si", 0.125, 0.375, 0.2113], ["Si", 0.375, 0.125, 0.2113], ["Si", 0.125, 0.875, 0.2113], ["Si", 0.375, 0.625, 0.2113], ["Si", 0.625, 0.375, 0.2113], ["Si", 0.875, 0.125, 0.2113], ["Si", 0.625, 0.875, 0.2113], ["Si", 0.875, 0.625, 0.2113], ["Si", 0.0, 0.25, 0.1691], ["Si", 0.25, 0.0, 0.1691], ["Si", 0.0, 0.75, 0.1691], ["Si", 0.25, 0.5, 0.1691], ["Si", 0.5, 0.25, 0.1691], ["Si", 0.75, 0.0, 0.1691], ["Si", 0.5, 0.75, 0.1691], ["Si", 0.75, 0.5, 0.1691], ["Si", 0.125, 0.125, 0.1268], ["Si", 0.375, 0.375, 0.1268], ["Si", 0.125, 0.625, 0.1268], ["Si", 0.375, 0.875, 0.1268], ["Si", 0.625, 0.125, 0.1268], ["Si", 0.875, 0.375, 0.1268], ["Si", 0.625, 0.625, 0.1268], ["Si", 0.875, 0.875, 0.1268], ["Si", 0.0031, 0.9991, 0.0831], ["Si", 0.253, 0.2468, 0.0843], ["Si", 0.9962, 0.5031, 0.0861], ["Si", 0.2533, 0.7513, 0.084], ["Si", 0.5021, 0.9959, 0.0845], ["Si", 0.7536, 0.2472, 0.0844], ["Si", 0.5017, 0.5008, 0.0825], ["Si", 0.7465, 0.7523, 0.084], ["Si", 0.1205, 0.3734, 0.0468], ["Si", 0.3799, 0.1227, 0.0416], ["Si", 0.1345, 0.8792, 0.0405], ["Si", 0.3795, 0.6315, 0.0399], ["Si", 0.6302, 0.373, 0.0416], ["Si", 0.8775, 0.1216, 0.0406], ["Si", 0.6113, 0.8611, 0.0416], ["Si", 0.8741, 0.6286, 0.0423], ["Si", 0.9834, 0.2764, 0.0014], ["Si", 0.2761, 0.9881, 0.9961], ["Si", 0.0268, 0.7292, 0.0028], ["Si", 0.2241, 0.5158, 0.0068], ["Si", 0.5335, 0.2189, 0.0017], ["Si", 0.7269, 0.0034, 0.0043], ["Si", 0.4361, 0.7504, 0.9787], ["Si", 0.7751, 0.4794, 0.0005], ["O", 0.7861, 0.3025, 0.4631], ["Ta", 0.9701, 0.2644, 0.8213], ["O", 0.1862, 0.3239, 0.6454], ["N", 0.2968, 0.5967, 0.6272], ["Nb", 0.8819, 0.8705, 0.92], ["O", 0.028, 0.8162, 0.7919], ["O", 0.9532, 0.6206, 0.8341], ["O", 0.9003, 0.3513, 0.5734], ["O", 0.1329, 0.1168, 0.431], ["O", 0.0744, 0.3477, 0.786], ["O", 0.5643, 0.7325, 0.9523], ["Nb", 0.6515, 0.5545, 0.6705], ["O", 0.273, 0.4516, 0.964], ["O", 0.9915, 0.0015, 0.5676], ["Nb", 0.0193, 0.3527, 0.6138], ["O", 0.2247, 0.016, 0.7917], ["O", 0.8459, 0.7344, 0.7256], ["Nb", 0.2949, 0.4386, 0.6024], ["O", 0.219, 0.0555, 0.9551], ["O", 0.4598, 0.9356, 0.8307], ["O", 0.1808, 0.8564, 0.6178], ["Nb", 0.6476, 0.6249, 0.9142], ["Nb", 0.3075, 0.9549, 0.4946], ["Ta", 0.957, 0.075, 0.5144], ["O", 0.202, 0.122, 0.5988], ["O", 0.4124, 0.1823, 0.7947], ["O", 0.5662, 0.7633, 0.863], ["N", 0.0923, 0.6421, 0.4442], ["O", 0.4696, 0.2159, 0.5413], ["O", 0.4068, 0.0564, 0.6332], ["O", 0.5817, 0.0175, 0.548], ["O", 0.3121, 0.3936, 0.7608], ["O", 0.9055, 0.9304, 0.6663], ["N", 0.4144, 0.4401, 0.5576], ["O", 0.6166, 0.3115, 0.8658], ["Nb", 0.2243, 0.727, 0.6544], ["O", 0.6212, 0.4696, 0.6201], ["O", 0.4461, 0.4982, 0.4668], ["O", 0.5312, 0.2729, 0.47], ["O", 0.8047, 0.2472, 0.7913], ["O", 0.0217, 0.8422, 0.8726], ["Nb", 0.8503, 0.3729, 0.5147], ["O", 0.156, 0.0863, 0.6818], ["N", 0.6536, 0.924, 0.6349], ["O", 0.422, 0.1526, 0.8791], ["O", 0.7678, 0.7973, 0.806], ["Ta", 0.4307, 0.6643, 0.7207], ["O", 0.789, 0.0947, 0.5197], ["O", 0.827, 0.7478, 0.4634], ["O", 0.7868, 0.9375, 0.963], ["Nb", 0.0973, 0.6898, 0.8525], ["O", 0.1397, 0.4215, 0.5756], ["O", 0.6108, 0.2075, 0.732], ["O", 0.1823, 0.5905, 0.807], ["Nb", 0.4534, 0.2999, 0.7549], ["O", 0.9846, 0.787, 0.958], ["Nb", 0.9551, 0.6561, 0.4909], ["N", 0.2696, 0.287, 0.473], ["O", 0.7751, 0.4805, 0.6976], ["O", 0.7606, 0.9525, 0.8777], ["O", 0.375, 0.6029, 0.8585], ["O", 0.9713, 0.476, 0.6483], ["O", 0.1998, 0.0433, 0.8689], ["Ta", 0.9838, 0.0789, 0.678], ["O", 0.5001, 0.4941, 0.9168], ["N", 0.6803, 0.3227, 0.5368], ["O", 0.7891, 0.727, 0.9069], ["Nb", 0.4083, 0.7447, 0.8311], ["O", 0.7689, 0.5437, 0.7854], ["O", 0.6737, 0.5437, 0.8614], ["O", 0.6296, 0.6265, 0.4361], ["Nb", 0.734, 0.1187, 0.754], ["O", 0.3208, 0.3724, 0.8865], ["Nb", 0.3509, 0.067, 0.8339], ["Nb", 0.665, 0.8962, 0.8364], ["O", 0.5897, 0.7211, 0.6943], ["O", 0.4631, 0.0143, 0.4718], ["O", 0.7236, 0.5304, 0.9558], ["O", 0.6249, 0.1973, 0.6128], ["O", 0.9731, 0.0331, 0.917], ["O", 0.2583, 0.5945, 0.7199], ["O", 0.4053, 0.3085, 0.6249], ["Nb", 0.4053, 0.3528, 0.4985], ["O", 0.7811, 0.678, 0.6532], ["O", 0.149, 0.593, 0.896], ["O", 0.5704, 0.3887, 0.7866], ["O", 0.0602, 0.6964, 0.6711], ["O", 0.7166, 0.9643, 0.7221], ["O", 0.8489, 0.5437, 0.5244], ["Nb", 0.0906, 0.9504, 0.8206], ["O", 0.0548, 0.2412, 0.9586], ["O", 0.3772, 0.2191, 0.7048], ["O", 0.5061, 0.5069, 0.7044], ["O", 0.6648, 0.0369, 0.8006], ["Nb", 0.299, 0.1826, 0.6557], ["N", 0.6608, 0.103, 0.4447], ["Ta", 0.4772, 0.3114, 0.9002], ["O", 0.4892, 0.2667, 0.956], ["Nb", 0.7377, 0.8523, 0.6775], ["O", 0.6337, 0.113, 0.9891], ["O", 0.0636, 0.2437, 0.8712], ["O", 0.9795, 0.0806, 0.815], ["Nb", 0.1666, 0.9787, 0.5751], ["O", 0.9579, 0.1977, 0.6381], ["O", 0.1554, 0.0334, 0.5137], ["Nb", 0.6191, 0.1556, 0.5072], ["Ta", 0.5605, 0.0423, 0.6051], ["O", 0.0309, 0.7459, 0.527], ["O", 0.2381, 0.8072, 0.8383], ["O", 0.9631, 0.4672, 0.4667], ["Nb", 0.5604, 0.3442, 0.5806], ["O", 0.958, 0.9872, 0.463], ["N", 0.9987, 0.5574, 0.7427], ["O", 0.1202, 0.6165, 0.9923], ["O", 0.9851, 0.2416, 0.51], ["Nb", 0.877, 0.6711, 0.781], ["Nb", 0.3142, 0.5369, 0.9135], ["Nb", 0.7072, 0.4144, 0.8255], ["O", 0.8788, 0.3772, 0.9883], ["N", 0.2701, 0.8249, 0.4635], ["Nb", 0.9272, 0.6013, 0.6904], ["O", 0.8697, 0.3823, 0.8479], ["Nb", 0.1638, 0.5005, 0.7612], ["Ta", 0.1052, 0.1309, 0.9159], ["N", 0.4493, 0.7052, 0.7766], ["O", 0.3816, 0.89, 0.9806], ["O", 0.9001, 0.1317, 0.7247], ["O", 0.3441, 0.6822, 0.9445], ["O", 0.3207, 0.9081, 0.5503], ["O", 0.3488, 0.7933, 0.6893]]}, "structure_after_r2scan": {"lattice_angstrom": [[10.88, 0.0, 0.0], [0.0, 10.88, 0.0], [0.0, 0.0, 32.178]], "sites_fractional": [["Si", 0.019, 0.0244, 0.417], ["Si", 0.2337, 0.2274, 0.4247], ["Si", 0.0246, 0.516, 0.4215], ["Si", 0.2102, 0.7386, 0.4246], ["Si", 0.5354, 0.0279, 0.4242], ["Si", 0.7344, 0.2329, 0.4214], ["Si", 0.5155, 0.533, 0.4225], ["Si", 0.7427, 0.7148, 0.4229], ["Si", 0.1343, 0.3736, 0.3819], ["Si", 0.3823, 0.1256, 0.3823], ["Si", 0.1172, 0.8725, 0.3779], ["Si", 0.3671, 0.6359, 0.383], ["Si", 0.6165, 0.3752, 0.3827], ["Si", 0.8774, 0.1348, 0.3781], ["Si", 0.6316, 0.8705, 0.3853], ["Si", 0.8762, 0.6116, 0.378], ["Si", 0.0046, 0.2571, 0.3374], ["Si", 0.2528, 0.9995, 0.339], ["Si", 0.9945, 0.7463, 0.3368], ["Si", 0.2544, 0.5022, 0.339], ["Si", 0.4984, 0.2516, 0.338], ["Si", 0.7505, 0.9991, 0.3395], ["Si", 0.4999, 0.7543, 0.3399], ["Si", 0.7449, 0.4924, 0.3377], ["Si", 0.125, 0.125, 0.2958], ["Si", 0.375, 0.375, 0.2958], ["Si", 0.125, 0.625, 0.2958], ["Si", 0.375, 0.875, 0.2958], ["Si", 0.625, 0.125, 0.2958], ["Si", 0.875, 0.375, 0.2958], ["Si", 0.625, 0.625, 0.2958], ["Si", 0.875, 0.875, 0.2958], ["Si", 0.0, 0.0, 0.2536], ["Si", 0.25, 0.25, 0.2536], ["Si", 0.0, 0.5, 0.2536], ["Si", 0.25, 0.75, 0.2536], ["Si", 0.5, 0.0, 0.2536], ["Si", 0.75, 0.25, 0.2536], ["Si", 0.5, 0.5, 0.2536], ["Si", 0.75, 0.75, 0.2536], ["Si", 0.125, 0.375, 0.2113], ["Si", 0.375, 0.125, 0.2113], ["Si", 0.125, 0.875, 0.2113], ["Si", 0.375, 0.625, 0.2113], ["Si", 0.625, 0.375, 0.2113], ["Si", 0.875, 0.125, 0.2113], ["Si", 0.625, 0.875, 0.2113], ["Si", 0.875, 0.625, 0.2113], ["Si", 0.0, 0.25, 0.1691], ["Si", 0.25, 0.0, 0.1691], ["Si", 0.0, 0.75, 0.1691], ["Si", 0.25, 0.5, 0.1691], ["Si", 0.5, 0.25, 0.1691], ["Si", 0.75, 0.0, 0.1691], ["Si", 0.5, 0.75, 0.1691], ["Si", 0.75, 0.5, 0.1691], ["Si", 0.125, 0.125, 0.1268], ["Si", 0.375, 0.375, 0.1268], ["Si", 0.125, 0.625, 0.1268], ["Si", 0.375, 0.875, 0.1268], ["Si", 0.625, 0.125, 0.1268], ["Si", 0.875, 0.375, 0.1268], ["Si", 0.625, 0.625, 0.1268], ["Si", 0.875, 0.875, 0.1268], ["Si", 0.003, 0.999, 0.0833], ["Si", 0.2525, 0.2468, 0.0847], ["Si", 0.9957, 0.5029, 0.0861], ["Si", 0.2527, 0.7512, 0.0842], ["Si", 0.5018, 0.9954, 0.0843], ["Si", 0.7529, 0.2477, 0.0843], ["Si", 0.5015, 0.5001, 0.083], ["Si", 0.7446, 0.7531, 0.0835], ["Si", 0.1183, 0.3706, 0.047], ["Si", 0.3772, 0.1219, 0.0417], ["Si", 0.1328, 0.8784, 0.0403], ["Si", 0.3763, 0.6266, 0.0408], ["Si", 0.6277, 0.3726, 0.0411], ["Si", 0.876, 0.1199, 0.0407], ["Si", 0.607, 0.8585, 0.0394], ["Si", 0.8715, 0.6273, 0.0423], ["Si", 0.981, 0.2739, 0.0024], ["Si", 0.2765, 0.9849, 0.9964], ["Si", 0.0257, 0.7266, 0.0036], ["Si", 0.2208, 0.5146, 0.0083], ["Si", 0.531, 0.2167, 0.0022], ["Si", 0.7248, 0.0051, 0.0049], ["Si", 0.4481, 0.753, 0.9847], ["Si", 0.7758, 0.4761, 0.0007], ["O", 0.7864, 0.3108, 0.4616], ["Ta", 0.9664, 0.2602, 0.8217], ["O", 0.1791, 0.3068, 0.6438], ["N", 0.2924, 0.5838, 0.6298], ["Nb", 0.8805, 0.8698, 0.9211], ["O", 0.0249, 0.8118, 0.7918], ["O", 0.9531, 0.6138, 0.8337], ["O", 0.8991, 0.3351, 0.5727], ["O", 0.1374, 0.1102, 0.4311], ["O", 0.0707, 0.3441, 0.7869], ["O", 0.5681, 0.7278, 0.9534], ["Nb", 0.6448, 0.5499, 0.6706], ["O", 0.2723, 0.4504, 0.9653], ["O", 0.9818, 0.999, 0.5651], ["Nb", 0.013, 0.3421, 0.6139], ["O", 0.2224, 0.0101, 0.7912], ["O", 0.8422, 0.7269, 0.7261], ["Nb", 0.2904, 0.4277, 0.6015], ["O", 0.2201, 0.0508, 0.9545], ["O", 0.4557, 0.9334, 0.8326], ["O", 0.175, 0.8347, 0.6137], ["Nb", 0.6481, 0.623, 0.9152], ["Nb", 0.3031, 0.9693, 0.4916], ["Ta", 0.9572, 0.0787, 0.5125], ["O", 0.1963, 0.0959, 0.6003], ["O", 0.4066, 0.1786, 0.7937], ["O", 0.5641, 0.7618, 0.8637], ["N", 0.0949, 0.6441, 0.4446], ["O", 0.4722, 0.2145, 0.5406], ["O", 0.4098, 0.0496, 0.632], ["O", 0.5831, 0.0133, 0.5464], ["O", 0.3087, 0.3897, 0.7589], ["O", 0.9042, 0.9217, 0.6672], ["N", 0.4062, 0.4359, 0.5571], ["O", 0.6066, 0.3093, 0.8648], ["Nb", 0.2201, 0.7177, 0.654], ["O", 0.6104, 0.4666, 0.621], ["O", 0.4399, 0.4961, 0.4646], ["O", 0.5362, 0.2764, 0.4701], ["O", 0.8004, 0.2424, 0.7911], ["O", 0.016, 0.8378, 0.8723], ["Nb", 0.8565, 0.3726, 0.5126], ["O", 0.1544, 0.0762, 0.6831], ["N", 0.6568, 0.9207, 0.6339], ["O", 0.4128, 0.154, 0.8786], ["O", 0.7648, 0.793, 0.8066], ["Ta", 0.426, 0.664, 0.7208], ["O", 0.7878, 0.1111, 0.5182], ["O", 0.8271, 0.7421, 0.4648], ["O", 0.7837, 0.9386, 0.9627], ["Nb", 0.0943, 0.6876, 0.8531], ["O", 0.1329, 0.414, 0.5762], ["O", 0.6084, 0.2028, 0.7315], ["O", 0.1808, 0.5866, 0.8075], ["Nb", 0.4486, 0.2955, 0.754], ["O", 0.9812, 0.7848, 0.9585], ["Nb", 0.9617, 0.6585, 0.4919], ["N", 0.2749, 0.2751, 0.4729], ["O", 0.7673, 0.475, 0.6982], ["O", 0.7596, 0.9518, 0.8774], ["O", 0.373, 0.602, 0.8597], ["O", 0.9651, 0.4652, 0.6493], ["O", 0.1948, 0.0379, 0.8679], ["Ta", 0.9826, 0.07, 0.6789], ["O", 0.4996, 0.4928, 0.9175], ["N", 0.6803, 0.3353, 0.5369], ["O", 0.7874, 0.7259, 0.9066], ["Nb", 0.4049, 0.7423, 0.832], ["O", 0.7645, 0.5393, 0.7857], ["O", 0.6698, 0.5394, 0.8611], ["O", 0.6297, 0.6231, 0.437], ["Nb", 0.7305, 0.1142, 0.754], ["O", 0.3158, 0.3745, 0.8889], ["Nb", 0.3468, 0.0652, 0.8346], ["Nb", 0.6624, 0.8931, 0.8373], ["O", 0.5852, 0.7184, 0.6933], ["O", 0.469, 0.0197, 0.4719], ["O", 0.7253, 0.5254, 0.9551], ["O", 0.6261, 0.1925, 0.6108], ["O", 0.9754, 0.0291, 0.9181], ["O", 0.2548, 0.5953, 0.7216], ["O", 0.397, 0.2965, 0.6236], ["Nb", 0.4051, 0.3537, 0.4976], ["O", 0.7793, 0.6709, 0.6539], ["O", 0.1482, 0.598, 0.8979], ["O", 0.5664, 0.3825, 0.7854], ["O", 0.0546, 0.6864, 0.6709], ["O", 0.7121, 0.9597, 0.7214], ["O", 0.8675, 0.5406, 0.5275], ["Nb", 0.0883, 0.947, 0.8197], ["O", 0.0527, 0.2372, 0.9593], ["O", 0.3743, 0.2124, 0.7036], ["O", 0.5006, 0.5063, 0.7053], ["O", 0.6598, 0.0311, 0.7999], ["Nb", 0.2966, 0.1699, 0.6545], ["N", 0.6616, 0.1058, 0.443], ["Ta", 0.4702, 0.3141, 0.9016], ["O", 0.4809, 0.2639, 0.9566], ["Nb", 0.7353, 0.8477, 0.6774], ["O", 0.6324, 0.1137, 0.9879], ["O", 0.0603, 0.2389, 0.8709], ["O", 0.9765, 0.0772, 0.8142], ["Nb", 0.1556, 0.9609, 0.5722], ["O", 0.9522, 0.1882, 0.6394], ["O", 0.1461, 0.0365, 0.5128], ["Nb", 0.617, 0.1497, 0.5041], ["Ta", 0.5626, 0.0379, 0.6032], ["O", 0.0381, 0.7571, 0.526], ["O", 0.234, 0.804, 0.8387], ["O", 0.9645, 0.4698, 0.4661], ["Nb", 0.5627, 0.3396, 0.5787], ["O", 0.9521, 0.9902, 0.4617], ["N", 0.9966, 0.5554, 0.7431], ["O", 0.1198, 0.6158, 0.9915], ["O", 0.9906, 0.2454, 0.507], ["Nb", 0.8715, 0.6669, 0.7815], ["Nb", 0.3126, 0.5431, 0.917], ["Nb", 0.7018, 0.4087, 0.8264], ["O", 0.8787, 0.3746, 0.9874], ["N", 0.2701, 0.8397, 0.4604], ["Nb", 0.9213, 0.5939, 0.6897], ["O", 0.8622, 0.3753, 0.8489], ["Nb", 0.1586, 0.4977, 0.7616], ["Ta", 0.1058, 0.1295, 0.9171], ["N", 0.4459, 0.7073, 0.7769], ["O", 0.3813, 0.8882, 0.9802], ["O", 0.8976, 0.1216, 0.7256], ["O", 0.3528, 0.6803, 0.9478], ["O", 0.3135, 0.9107, 0.5464], ["O", 0.3452, 0.789, 0.6878]]}, "definitions": "The barrier for holes is the channel's valence edge less the insulator's, and that for electrons is the insulator's conduction edge less the channel's. By our own rule, the glass's valence edge passes over one filled level for every 20 anions, which in oxides usually puts it 0.2 to 0.7 eV under the highest, and with nitrogen can put it further. Its conduction edge passes over up to as many empty levels that are spread over fewer than ten atoms.", "notes_on_the_results": {"why_null": "Most of this design's stacks have no gap, so charge can cross their interfaces and pin the line-up. The mean barriers are left null, as are those of each stack with no gap."}, "run_times": ["r²SCAN and HSE06 on the channel's crystal in our DFT code (8 atoms): 26 s on 16 vCPUs (Intel Xeon).", "melt, quench and vibrations of the glass with PET-MAD, 6 runs (101 atoms): 965 to 2,262 s each on 4 vCPUs (AMD EPYC, Intel Xeon).", "r²SCAN relaxation of the glass in our DFT code, 6 runs (101 atoms): 347 to 803 s each on 16 vCPUs (AMD EPYC, Intel Xeon).", "levels of the glass in our DFT code, once with HSE06 and twice with dielectric-dependent PBE0, 6 runs (101 atoms): 312 to 714 s each on 16 vCPUs (AMD EPYC, Intel Xeon).", "melt and quench of the insulator on the channel with PET-MAD, 10 runs (218 atoms): 472 to 1,158 s each on 16 vCPUs (AMD EPYC, Intel Xeon).", "r²SCAN relaxation of the stack in our DFT code, 10 runs (218 atoms): 178 to 556 s each on 16 vCPUs (AMD EPYC, Intel Xeon)."]}